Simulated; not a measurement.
{"formula": "Ga2VMoO6", "space_group": "C2/c", "property": "surface energy and band edges", "of": {"face": "(0 0 1)", "termination": "3 O, with Ga at 0.14 Å beneath it as cut"}, "method": {"name": "r²SCAN+U (U = 1 eV on V and 2.7 eV on Mo) on a slab, with HSE06 for the band edges that are marked so", "program": "dft", "known_error": "Magnets with a gap are untested, and on ten faces of other crystals ionisation energies were on average 0.8 eV too low in r²SCAN and 0.4 eV off in HSE06, and up to 1.7 and 1.1 too low. No slab in those tests had a U."}, "notes": ["The cut parts groups that share a corner in the crystal, and leaves the bridging O on only one of them. Such a face may bond again in a way that wasn't found, and lie much lower.", "The slab was started in the crystal's magnetic order, and no other was tried at the face.", "The band edges are the crystal's own, and leave out the face's states in the gap.", "The moments are sizes, for each element's outermost atoms, however deep those lie. Each is within a sphere whose radius is about 0.4 of its atom's shortest bond, so a change in that bond at the face changes the value by that alone.", "The cut breaks 4.2 Ga–O (1.86 Å), 4.2 Mo–O (2.15 Å) and 4.2 V–O (2.15 Å) bonds per nm², for the two new faces together.", "In the slab's middle, the orbitals that have a U started from the crystal's own filling. Near its faces they went on from a thinner slab's, which had started from that too. The free atoms were slightly shaken. The outer ions' other fillings weren't searched, and one may lie lower.", "The slab is bare and stoichiometric. A learned potential (PET-OMat) chose its cut and starting positions, from which r²SCAN+U relaxed it, with its middle held. A reconstruction may have been missed.", "The remaining notes are on the crystal's structure and ground state.", "The gap in r²SCAN+U may be too narrow, but a U on Mo or W can also open a gap in a crystal that is really a metal.", "r²SCAN+U can choose the wrong magnetic order, or give one to a crystal that really has none."], "caution": "Some of these results are doubtful; see the notes after them.", "values": {"surface_energy_J_per_m2": 1.26, "ionisation_energy_eV": 5.36, "electron_affinity_eV": 3.58, "ionisation_energy_hse06_eV": 5.2, "electron_affinity_hse06_eV": 2.96, "gap_at_face_eV": 1.15, "filled_surface_states_above_valence_top_eV": 0.63, "tensile_surface_stress_averaged_over_directions_N_per_m": 1.1, "outer_atoms_move_out_from_slab_middle_A": {"O": {"least": -0.17, "greatest": 0.01}}, "moment_within_spheres_of_topmost_atoms_μB": {"V": 1.45, "Mo": 1.48}, "their_moment_within_spheres_in_the_crystal_μB": {"V": 1.51, "Mo": 1.77}}, "structure": {"cell": {"a": 10.838, "b": 8.887, "c": 5.553, "beta": 112.55}, "sites": [["Ga", "8f", 0.2086, 0.0864, 0.1925], ["V", "4e", 0, 0.4018, 0.25], ["Mo", "4e", 0, 0.7623, 0.25], ["O", "8f", 0.1074, 0.2574, 0.1627], ["O", "8f", 0.1066, 0.4184, 0.6642], ["O", "8f", 0.1497, 0.0679, 0.8332]], "relaxed_in": "r²SCAN+U (U = 1 eV on V and 2.7 eV on Mo)", "starting_structure": "a calculated one from the Alexandria database", "slab": {"atoms": 120, "thickness_A": 15.4, "surface_cell": {"a": 7.0, "b": 14.04, "gamma": 101.3}}}, "ground_state": {"method": "r²SCAN+U", "program": "dft", "energy_above_hull_meV_per_atom": 92, "magnetic_order": "antiferromagnetic", "kind_of_order_is_decided_in_this_method": false}, "notes_on_the_results": {"notes": ["In HSE06 the crystal and the slab may have their open shells in different states, so its band edges are less sure.", "The remaining notes are on the crystal's structure and ground state.", "In its magnetic order, a distortion strains the crystal by up to 0.4% and shifts atoms by up to 0.03 Å, which is averaged out in the structure that is given."]}, "run_times": {"this_property": ["The learned potential PET-OMat, first guess at the structure, which DFT may not use (40 atoms): 14 s on 4 vCPUs (Intel Xeon).", "The learned potential PET-OMat, screening and relaxations of candidate slabs, 6 runs: from 9 s (at most 96 atoms) to 9.3 min (at most 200 atoms, 8 faces) on 16 vCPUs, summing to 24 min.", "r²SCAN+U relaxation in a fixed cell, 9 runs (spin-polarised): from 62 s (40 atoms, 30 k-points, 6 steps) to 16 min (160 atoms, 4 k-points, cell with vacuum, 9 steps) on 16 vCPUs, summing to 53 min.", "r²SCAN+U single point, 13 runs (spin-polarised): from 23 s (40 atoms, 20 k-points) to 8.2 min (160 atoms, 4 k-points, cell with vacuum) on 16 vCPUs, summing to 31 min.", "r²SCAN+U single point with band energies, 4 runs (spin-polarised): from 15 s (40 atoms, 18 k-points, bands at 1 k-point) to 15 min (160 atoms, 4 k-points, bands at 14 k-points, cell with vacuum) on 16 vCPUs (Intel Xeon), summing to 40 min.", "HSE06 single point with band energies, 2 runs (40 atoms, 18 k-points, bands at 3 k-points, spin-polarised): 1.7 to 3.0 min each on 32 vCPUs (Intel Xeon).", "PBEsol+U single point, 2 runs (40 atoms, 6 k-points, spin-polarised): 15 to 19 s each on 4 vCPUs (AMD EPYC).", "PBEsol+U search for the lowest filling of the orbitals (40 atoms, 6 k-points, spin-polarised, light settings): 3.0 min on 4 vCPUs (AMD EPYC).", "HSE06 single point, 3 runs (spin-polarised, cell with vacuum): from 65 min (80 atoms, 2 k-points) to 5.8 h (120 atoms, 4 k-points) on 32 vCPUs (Intel Xeon), summing to 10 h.", "Together these used 373 vCPU-hours.", "These runs were for 3 cuts of its faces together."]}}